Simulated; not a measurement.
{"formula": "ZrAl3", "space_group": "I4/mmm", "property": "relaxed structure and ground state", "method": {"name": "LDA", "program": "dft", "in_general": "The crystal is relaxed with density functional theory in a plane-wave PAW code, using LDA, the local density approximation, with spin. DFT starts from a learned potential's guess (PET-MAD or PET-OMat) where that lies near the starting structure, and from the starting structure too where the guess goes far. A few collinear magnetic orders are tried wherever a moment survives, and the relaxation keeps the starting symmetry unless such an order lowers it. All this is at 0 K, for perfectly ordered crystals, without zero-point energy, spin–orbit coupling, a Hubbard U or long-range dispersion forces.", "caveats": ["Its PAW files were made for PBE, and in tests two programs' LDA formation energies typically differed by 0.01 eV per atom, and by 0.02 in oxides."]}, "values": {"volume_Å3_per_atom": 16.65, "density_g_per_cm3": 4.29, "formation_energy_eV_per_atom": -0.512, "band_gap_eV": 0.0, "magnetic_order": "none"}, "structure": {"cell": {"a": 3.953, "c": 17.049}, "sites": [["Zr", "4e", 0, 0, 0.1187], ["Al", "4c", 0, 0.5, 0], ["Al", "4d", 0, 0.5, 0.25], ["Al", "4e", 0, 0, 0.3747]], "relaxed_in": "LDA", "starting_structure": "a measured one from the Crystallography Open Database", "before_relaxation": {"space_group": "I4/mmm", "cell": {"a": 3.999, "c": 17.283}, "sites": [["Zr", "4e", 0, 0, 0.1189], ["Al", "4c", 0, 0.5, 0], ["Al", "4d", 0, 0.5, 0.25], ["Al", "4e", 0, 0, 0.375]]}}, "measured": ["Measured at an unlisted temperature: a = 3.999 Å and c = 17.283 Å (Ma et al., Acta Crystallographica B, 1992; COD 2100751). The relaxed volume is 3.6% smaller. In the measured cell, the relaxed fractional coordinates put every atom within 0.01 Å of its measured place."], "notes_on_the_results": {"notes": ["Relaxed ZrAl₃: space group I4/mmm, 8 atoms in the primitive cell, 16.65 Å³ per atom, 4.29 g/cm³", "Neighbours: Zr has 12 Al (4 at 2.80, 4 at 2.83 and 4 at 2.99 Å) [cuboctahedron]. Al1 has 8 Al (4 at 2.80 and 4 at 2.91 Å) and 4 Zr at 2.83 Å [cuboctahedron]. Al2 has 8 Al (4 at 2.80 and 4 at 2.90 Å) and 4 Zr at 2.99 Å [cuboctahedron]. Al3 has 4 Zr at 2.80 Å and 8 Al (4 at 2.90 and 4 at 2.91 Å) [cuboctahedron]. The shortest Zr–Zr distance is 3.95 Å.", "Formation energy: −0.512 eV per atom, from ω-Zr (space group P6/mmm; LDA puts this form 15 meV per atom lower than hcp Zr) and fcc Al (space group Fm-3m).", "Magnetism: no moments survive from a start with parallel spins.", "Band gap (LDA): none, so it is a metal. Its electrons could fill whole bands, but these overlap the next by at least 1.93 eV. The density of states at the Fermi level, averaged over about 0.1 eV, is 0.25 per eV per atom."]}, "run_times": {"this_calculation": ["LDA single point, 4 runs (8 atoms): from 4 s (675 k-points) to 6 s (64 k-points, spin-polarised) on 4 vCPUs, summing to 18 s.", "LDA relaxation (8 atoms, 400 k-points, 6 steps): 6 s on 4 vCPUs (AMD EPYC).", "LDA single point with band energies (8 atoms, 400 k-points, bands at 157 k-points): 12 s on 4 vCPUs (Intel Xeon).", "Together these used 2.4 vCPU-minutes."]}}